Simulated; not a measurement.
{"formula": "Ta5Mn6Al", "space_group": "Immm", "property": "relaxed structure and formation energy", "method": {"name": "r²SCAN", "program": "our DFT code", "known_error": "On magnetic metals in our tests, it missed measured formation enthalpies by 0.08 eV per atom and volumes by 2% on average. Its competing phases and elements may have used any of our builds. Put on one zero, their energies agreed within 0.13 meV per atom in nine of ten, but about one magnetic run in fifty ended in another state."}, "notes": ["A learned potential took the relaxation's first steps, and DFT finished it. No distortion of lower symmetry was looked for, except any that an order of spins or orbitals brings, so the crystal may be unstable against one.", "The values with spin–orbit coupling rest on a further run, with no atom moved and the spins started along c. All the others leave it out. In our tests on six compounds, our DFT code and VASP differed by 0.01 eV per atom on average in the coupling's effect on the formation energy.", "The hull is built from a list of measured and predicted phases of these elements, in the same method. Most of those were relaxed by a learned potential and then loosely by DFT, which in a few left the potential's cell as it was.", "In our tests the cohesive energies of 22 transition metals missed by 0.4 eV per atom on average, and a compound carries its elements' errors in proportion.", "The states at the Fermi level are averaged over about 0.1 eV.", "A label such as Ta1 counts that element's sites, in the structure's order.", "The formation energy is relative to bcc Ta, antiferromagnetic δ-Mn (lower in r²SCAN than its usual form) and fcc Al.", "Our list of phases has no other structure of this formula, so none was compared.", "r²SCAN can give a metal moments that are too large, or that the real one lacks, and can choose the wrong order."], "values": {"formation_energy_eV_per_atom": -0.117, "energy_above_hull_meV_per_atom": 55, "cohesive_energy_eV_per_atom": 5.35, "band_gap_eV": 0.0, "states_at_fermi_level_per_eV_per_atom": 0.6, "unenhanced_sommerfeld_coefficient_mJ_per_K2_per_mol_of_atoms": 1.41, "density_g_per_cm3": 12.59, "volume_Å3_per_atom": 13.86, "magnetic_order": "ferromagnetic", "kind_of_order_is_decided_in_this_method": true, "net_moment_μB_per_formula_unit": 1.75, "formation_energy_with_spin_orbit_eV_per_atom": -0.128, "band_gap_with_spin_orbit_eV": 0.0, "states_at_fermi_level_with_spin_orbit_per_eV_per_atom": 0.62, "dimensions_of_bonding": 3, "is_polar": false, "nearest_neighbours_Å": {"Ta–Mn": 2.58, "Mn–Al": 2.64}, "neighbours": {"Ta1": "8 Mn (4 at 2.60 and 4 at 2.63 Å), 2 Al at 3.03 Å and 4 Ta at 3.05 Å", "Ta2": "8 Mn (2 at 2.58, 4 at 2.63 and 2 at 2.68 Å), 2 Al at 2.97 Å and 4 Ta (2 at 3.03 and 2 at 3.06 Å)", "Ta3": "8 Mn (2 at 2.59, 4 at 2.61 and 2 at 2.63 Å) and 6 Ta (2 at 3.03, 2 at 3.05 and 2 at 3.06 Å)", "Mn1": "6 Ta (2 at 2.58, 2 at 2.60 and 2 at 2.63 Å), 2 Al at 2.64 Å and 6 Mn (1 at 2.95, 4 at 3.03 and 1 at 3.10 Å)", "Mn2": "7 Ta at 2.59 to 2.68 Å, 1 Al at 2.64 Å and 6 Mn at 3.00 to 3.05 Å", "Al": "8 Mn at 2.64 Å and 6 Ta (4 at 2.97 and 2 at 3.03 Å)"}, "lowest_mixture_of_other_formulas": [{"formula": "TaMn", "space_group": "Pm-3m", "share_of_atoms": 0.5, "formation_energy_eV_per_atom": -0.131, "structure_is_by_analogy": true}, {"formula": "Ta2Mn3Al", "space_group": "P6_3/mmc", "share_of_atoms": 0.5, "formation_energy_eV_per_atom": -0.214, "structure_is_by_analogy": true}], "energy_above_that_mixture_meV_per_atom": 55}, "structure": {"cell": {"a": 4.274, "b": 6.053, "c": 12.856}, "sites": [["Ta", "2a", 0, 0, 0], ["Ta", "4i", 0, 0, 0.3399], ["Ta", "4j", 0.5, 0, 0.1693], ["Mn", "4h", 0, 0.2564, 0.5], ["Mn", "8l", 0, 0.248, 0.1675], ["Al", "2d", 0.5, 0, 0.5]], "relaxed_in": "r²SCAN", "before_relaxation": {"source": "a guess, made by putting other elements into another crystal's structure, and relaxing or resizing it with learned potentials", "space_group": "Immm", "cell": {"a": 4.277, "b": 6.061, "c": 12.838}, "sites": [["Ta", "2a", 0, 0, 0], ["Ta", "4i", 0, 0, 0.3411], ["Ta", "4j", 0.5, 0, 0.1686], ["Mn", "4h", 0, 0.2555, 0.5], ["Mn", "8l", 0, 0.2483, 0.1676], ["Al", "2d", 0.5, 0, 0.5]]}}, "notes_on_the_results": {"notes": ["The relaxed crystal is itself among the listed phases, one built by analogy with a form of V₅Mn₆Al."]}, "run_times": {"relaxation_and_ground_state": ["The learned potential PET-OMat, first guess at the structure, which DFT may not use (12 atoms): 8 s on 4 vCPUs (Intel Xeon).", "Our DFT code, r²SCAN single point, 4 runs (12 atoms): from 11 s (243 k-points, light settings) to 30 s (243 k-points, spin-polarised, light settings) on 4 vCPUs (AMD EPYC), summing to 79 s.", "Our DFT code, r²SCAN single point, 12 runs (spin-polarised): from 8 s (12 atoms, 320 k-points, light settings) to 93 s (24 atoms, 216 k-points, light settings) on 16 vCPUs (AMD EPYC), summing to 5.0 min.", "Our DFT code, r²SCAN relaxation, 3 runs (spin-polarised, 5 steps): from 22 s (12 atoms, 240 k-points) to 31 s (24 atoms, 120 k-points) on 16 vCPUs (AMD EPYC), summing to 83 s.", "Our DFT code, r²SCAN single point, 2 runs (12 atoms, 243 k-points, spin-polarised, light settings): 5.5 min each on 4 vCPUs (AMD EPYC).", "Our DFT code, r²SCAN single point, 13 runs (spin-polarised, light settings): from 27 s to 3.5 min (both of those: 12 atoms, 243 k-points) on 16 vCPUs (AMD EPYC), summing to 24 min.", "Our DFT code, r²SCAN single point with band energies (12 atoms, 540 k-points, bands at 220 k-points, spin-polarised): 29 s on 16 vCPUs (AMD EPYC).", "Our DFT code, r²SCAN single point with density of states (12 atoms, 135 k-points, 1,080-point k-mesh for the density of states, spin-polarised): 17 s on 16 vCPUs (AMD EPYC).", "Our DFT code, r²SCAN+SOC single point with density of states (12 atoms, 135 k-points, 1,080-point k-mesh for the density of states): 52 s on 16 vCPUs (AMD EPYC).", "Together these used 9.5 vCPU-hours."]}}